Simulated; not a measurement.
{"material": "amorphous SrO on InAs", "family": "amorphous insulators on silicon, germanium and other cubic channels", "design": {"channel": "InAs", "host": "Sr", "guest": null, "share": 0.1, "nitrogen": 0}, "what": "one periodic stack of amorphous SrO and InAs(001), with two interfaces", "formula": "In48Sr75As40O87", "method": "A stack is periodic, with two abrupt interfaces on InAs(001), and has no native oxide, interlayer, hydrogen or fixed charge. Both of the channel's faces end in In. The insulator has just enough extra anions to take the electrons of the faces' cut bonds. The insulator was melted and quenched between the faces by the learned potential PET-MAD, with every mass set to 25 u, under restraints that keep the channel whole, its back bonds free of anions, the anions apart and the film unpolarised. Then r²SCAN relaxed it for up to about eight steps at one k-point, with the channel's inner planes held, and lined up the two sides by the potentials at their atoms. The insulator's edges are medians over 6 cells of the glass alone, which PET-MAD quenched and r²SCAN relaxed. They are from PBE0 with 1/ε∞ of exact exchange, in one snapshot of PET-MAD's zero-point and 300 K vibrations. The channel's edges are HSE06's at r²SCAN's lattice, with the valence edge raised as spin–orbit coupling raises r²SCAN's. The code is our DFT code, but for the channel's lattice and spin–orbit shift and the glass's ε∞, which are VASP's.", "check_against_measurements": {"summary": "This method failed its check, against internal photoemission from one group on 12 channels and photoemission from seven groups on silicon. Between channels, a change in the insulator's conduction edge over the channel's valence edge was 0.68 eV off (root mean square), where 0.5 was allowed and predicting no change gives 0.70. A change of insulator was 0.69 eV off for electrons, against 0.64, and 0.87 for holes, against 0.92. Without silica, both were about twice as far off as predicting no change. Against internal photoemission, the conduction edges of insulators other than silica lay 0.5 eV too low on silicon, on average, and 0.5 eV too high on germanium. Barriers for holes were 0.7 eV too high on average, and Al₂O₃'s and HfO₂'s on silicon 0.9 to 2.3 eV too high. Nine of the alloy channels weren't compared, SiGe among them. The channel's gap, which the barrier for electrons subtracts, is unchecked, as are the density, the permittivity and the bonds.", "properties": {}}, "caveats": ["The potential feels no long-range field, and it sets where the ions near the interface end up, and so the interface's dipole. Melting eight pairs again in r²SCAN moved their mean barriers by up to 0.7 eV, and the standard errors leave that out.", "A stack has a gap if r²SCAN gives it over 0.3 eV at its one k-point. The others are averaged in, and the mean is unsound if they are the majority.", "By our own rule, a cell is partly crystallised if its cations' strongest Bragg peak is over half a perfect crystal's. Glassy ones have 0.15 to 0.4 of it, and some lie between.", "The hybrid's gaps of these glasses can miss those of real films by about 2 eV either way. Silica's is 9.9 eV against a measured 8.9 (Afanas'ev and Stesmans, 2000)."], "this_stack": {"electron_barrier_ev": 2.591, "hole_barrier_ev": 1.298, "r2scan_gap_at_one_k_point_ev": 1.12}, "mean_of_all_stacks": {"electron_barrier_ev": 2.475, "hole_barrier_ev": 1.414, "percent_with_a_gap": 90.0}, "partly_crystallised": false, "strongest_bragg_peak_of_the_cations": 0.377, "mean_atom_of_the_channel_faces": {"bonds_to_insulator_anions": 2.062, "bonds_to_insulator_cations": 0.0, "bonds_along_the_face": 0.0, "share_with_under_four_bonds": 0.0}, "largest_force_left_ev_angstrom": 0.021, "quench_ps": 13.8, "structure_from_learned_potential": {"lattice_angstrom": [[12.219, 0.0, 0.0], [0.0, 12.219, 0.0], [0.0, 0.0, 39.858]], "sites_fractional": [["In", 0.967, 0.0019, 0.3784], ["In", 0.2595, 0.285, 0.3815], ["In", 0.041, 0.5473, 0.3851], ["In", 0.2633, 0.7677, 0.3791], ["In", 0.4739, 0.0197, 0.3996], ["In", 0.7081, 0.2226, 0.3917], ["In", 0.4829, 0.4837, 0.3882], ["In", 0.7774, 0.7677, 0.3793], ["As", 0.1204, 0.3904, 0.3448], ["As", 0.3726, 0.1301, 0.3492], ["As", 0.1239, 0.8907, 0.3454], ["As", 0.3844, 0.6265, 0.3464], ["As", 0.6188, 0.3707, 0.3496], ["As", 0.854, 0.1408, 0.3451], ["As", 0.616, 0.8841, 0.3514], ["As", 0.8829, 0.6213, 0.3454], ["In", 0.9979, 0.2521, 0.3069], ["In", 0.2551, 0.0066, 0.3067], ["In", 0.0044, 0.7546, 0.3065], ["In", 0.2553, 0.5057, 0.3063], ["In", 0.4994, 0.2492, 0.3077], ["In", 0.7432, 0.9972, 0.3077], ["In", 0.5082, 0.7562, 0.308], ["In", 0.7469, 0.4942, 0.3078], ["As", 0.125, 0.125, 0.2682], ["As", 0.375, 0.375, 0.2682], ["As", 0.125, 0.625, 0.2682], ["As", 0.375, 0.875, 0.2682], ["As", 0.625, 0.125, 0.2682], ["As", 0.875, 0.375, 0.2682], ["As", 0.625, 0.625, 0.2682], ["As", 0.875, 0.875, 0.2682], ["In", 0.0, 0.0, 0.2299], ["In", 0.25, 0.25, 0.2299], ["In", 0.0, 0.5, 0.2299], ["In", 0.25, 0.75, 0.2299], ["In", 0.5, 0.0, 0.2299], ["In", 0.75, 0.25, 0.2299], ["In", 0.5, 0.5, 0.2299], ["In", 0.75, 0.75, 0.2299], ["As", 0.125, 0.375, 0.1916], ["As", 0.375, 0.125, 0.1916], ["As", 0.125, 0.875, 0.1916], ["As", 0.375, 0.625, 0.1916], ["As", 0.625, 0.375, 0.1916], ["As", 0.875, 0.125, 0.1916], ["As", 0.625, 0.875, 0.1916], ["As", 0.875, 0.625, 0.1916], ["In", 0.0, 0.25, 0.1533], ["In", 0.25, 0.0, 0.1533], ["In", 0.0, 0.75, 0.1533], ["In", 0.25, 0.5, 0.1533], ["In", 0.5, 0.25, 0.1533], ["In", 0.75, 0.0, 0.1533], ["In", 0.5, 0.75, 0.1533], ["In", 0.75, 0.5, 0.1533], ["As", 0.125, 0.125, 0.115], ["As", 0.375, 0.375, 0.115], ["As", 0.125, 0.625, 0.115], ["As", 0.375, 0.875, 0.115], ["As", 0.625, 0.125, 0.115], ["As", 0.875, 0.375, 0.115], ["As", 0.625, 0.625, 0.115], ["As", 0.875, 0.875, 0.115], ["In", 0.0006, 0.9989, 0.0765], ["In", 0.247, 0.2512, 0.0758], ["In", 0.0036, 0.4962, 0.0752], ["In", 0.2493, 0.7508, 0.0756], ["In", 0.4992, 0.0008, 0.0755], ["In", 0.7529, 0.2437, 0.076], ["In", 0.4996, 0.4988, 0.0759], ["In", 0.7554, 0.7466, 0.0758], ["As", 0.1216, 0.3691, 0.0332], ["As", 0.3635, 0.1205, 0.0361], ["As", 0.1252, 0.8785, 0.0365], ["As", 0.3709, 0.6223, 0.0354], ["As", 0.6169, 0.3597, 0.0374], ["As", 0.8723, 0.1122, 0.035], ["As", 0.6305, 0.8739, 0.0369], ["As", 0.8814, 0.6195, 0.0348], ["In", 0.0104, 0.2176, 0.9962], ["In", 0.2242, 0.0173, 0.994], ["In", 0.9999, 0.7609, 0.9968], ["In", 0.2637, 0.4827, 0.9953], ["In", 0.459, 0.2676, 0.9984], ["In", 0.7769, 0.9619, 0.9943], ["In", 0.5308, 0.721, 0.002], ["In", 0.7341, 0.4963, 0.0029], ["O", 0.5465, 0.2864, 0.4902], ["O", 0.0236, 0.536, 0.7801], ["Sr", 0.7198, 0.1888, 0.6101], ["Sr", 0.744, 0.4796, 0.5578], ["O", 0.1495, 0.6683, 0.4056], ["Sr", 0.3627, 0.086, 0.5853], ["O", 0.4256, 0.4065, 0.8824], ["Sr", 0.2047, 0.5468, 0.4532], ["O", 0.4967, 0.7931, 0.957], ["Sr", 0.6062, 0.893, 0.6081], ["Sr", 0.5183, 0.276, 0.5504], ["O", 0.8185, 0.0212, 0.6066], ["O", 0.8538, 0.5597, 0.6036], ["Sr", 0.9689, 0.4918, 0.4944], ["O", 0.3399, 0.2871, 0.5787], ["Sr", 0.5744, 0.4623, 0.9224], ["O", 0.6739, 0.0746, 0.8206], ["O", 0.1971, 0.5309, 0.9504], ["O", 0.0357, 0.7802, 0.5839], ["Sr", 0.2735, 0.3931, 0.626], ["O", 0.2633, 0.5646, 0.5857], ["O", 0.3744, 0.3816, 0.9708], ["O", 0.1926, 0.0632, 0.7394], ["Sr", 0.7608, 0.9454, 0.4445], ["O", 0.9226, 0.0633, 0.7861], ["O", 0.2088, 0.785, 0.7673], ["O", 0.3868, 0.5233, 0.6559], ["Sr", 0.3634, 0.2748, 0.4592], ["O", 0.0101, 0.4824, 0.432], ["Sr", 0.4465, 0.4707, 0.71], ["Sr", 0.7167, 0.0478, 0.8876], ["O", 0.4541, 0.7674, 0.613], ["O", 0.542, 0.0895, 0.6183], ["Sr", 0.5075, 0.0967, 0.6801], ["O", 0.9184, 0.6409, 0.9058], ["Sr", 0.0476, 0.9156, 0.7558], ["Sr", 0.7537, 0.9615, 0.7733], ["O", 0.3964, 0.0724, 0.4443], ["Sr", 0.1746, 0.5804, 0.6779], ["O", 0.5487, 0.4724, 0.5534], ["O", 0.7151, 0.0342, 0.9523], ["O", 0.0507, 0.4284, 0.5458], ["Sr", 0.5605, 0.6782, 0.779], ["Sr", 0.5212, 0.7924, 0.8994], ["O", 0.0672, 0.4063, 0.8973], ["Sr", 0.0252, 0.79, 0.4454], ["O", 0.7934, 0.2709, 0.6587], ["O", 0.6201, 0.5981, 0.9805], ["O", 0.088, 0.7487, 0.9536], ["O", 0.53, 0.661, 0.72], ["O", 0.5085, 0.9994, 0.8927], ["O", 0.7978, 0.867, 0.8783], ["Sr", 0.9029, 0.4471, 0.6521], ["Sr", 0.2034, 0.9488, 0.6752], ["O", 0.3656, 0.8677, 0.4092], ["Sr", 0.8042, 0.9908, 0.5439], ["Sr", 0.0438, 0.4409, 0.7322], ["O", 0.1463, 0.2848, 0.7918], ["Sr", 0.4997, 0.9878, 0.8281], ["Sr", 0.2359, 0.5881, 0.7777], ["Sr", 0.9101, 0.7647, 0.6838], ["O", 0.4117, 0.2051, 0.8009], ["Sr", 0.0548, 0.8214, 0.5238], ["O", 0.8514, 0.8397, 0.7347], ["Sr", 0.3719, 0.5847, 0.8592], ["O", 0.7634, 0.0784, 0.4899], ["O", 0.3034, 0.9617, 0.8268], ["O", 0.0926, 0.4502, 0.6384], ["O", 0.7342, 0.7229, 0.428], ["Sr", 0.3598, 0.9281, 0.4867], ["O", 0.7455, 0.6413, 0.7979], ["Sr", 0.7559, 0.2734, 0.488], ["Sr", 0.7273, 0.2345, 0.9576], ["O", 0.7635, 0.5295, 0.4947], ["Sr", 0.2963, 0.2583, 0.7497], ["Sr", 0.9879, 0.4657, 0.9507], ["O", 0.55, 0.8865, 0.7758], ["O", 0.4309, 0.9259, 0.6976], ["O", 0.7613, 0.2814, 0.5559], ["Sr", 0.2504, 0.7808, 0.6044], ["Sr", 0.8385, 0.755, 0.6018], ["Sr", 0.8232, 0.0132, 0.6691], ["Sr", 0.9559, 0.8463, 0.9176], ["O", 0.2258, 0.7582, 0.6626], ["O", 0.6594, 0.3215, 0.7814], ["O", 0.5734, 0.8661, 0.4707], ["Sr", 0.5376, 0.751, 0.4245], ["O", 0.5252, 0.1946, 0.9575], ["Sr", 0.5636, 0.1623, 0.7658], ["Sr", 0.8054, 0.4559, 0.7829], ["Sr", 0.2875, 0.7499, 0.9538], ["O", 0.4286, 0.5479, 0.8023], ["O", 0.9936, 0.8286, 0.8082], ["Sr", 0.9658, 0.2524, 0.5487], ["Sr", 0.4181, 0.7352, 0.6726], ["O", 0.2256, 0.9806, 0.615], ["Sr", 0.508, 0.9959, 0.9591], ["Sr", 0.2057, 0.0324, 0.424], ["Sr", 0.7535, 0.5208, 0.4324], ["O", 0.7334, 0.8347, 0.6565], ["Sr", 0.7565, 0.6698, 0.9403], ["O", 0.3264, 0.7504, 0.8941], ["O", 0.0823, 0.6565, 0.4884], ["Sr", 0.03, 0.1826, 0.7563], ["O", 0.869, 0.3964, 0.8343], ["Sr", 0.2583, 0.3621, 0.9156], ["O", 0.1883, 0.5967, 0.8415], ["O", 0.8919, 0.8706, 0.401], ["Sr", 0.4763, 0.2074, 0.8985], ["Sr", 0.736, 0.2637, 0.7146], ["O", 0.9963, 0.0452, 0.5457], ["Sr", 0.5636, 0.0797, 0.4825], ["Sr", 0.0285, 0.9777, 0.6038], ["Sr", 0.5065, 0.3744, 0.8195], ["O", 0.6641, 0.2844, 0.9023], ["O", 0.1161, 0.1184, 0.97], ["O", 0.7805, 0.4606, 0.9537], ["O", 0.4738, 0.2572, 0.717], ["O", 0.8915, 0.8613, 0.489], ["O", 0.9579, 0.2705, 0.4886], ["Sr", 0.1764, 0.8044, 0.8288], ["O", 0.3596, 0.3917, 0.4083], ["Sr", 0.9923, 0.2767, 0.4289], ["O", 0.8958, 0.3191, 0.742], ["Sr", 0.0558, 0.1526, 0.9093], ["O", 0.1931, 0.2303, 0.426], ["Sr", 0.4549, 0.5789, 0.5982], ["O", 0.6305, 0.6292, 0.8936], ["O", 0.7241, 0.8109, 0.5581], ["Sr", 0.0562, 0.565, 0.5884], ["O", 0.0813, 0.9588, 0.8845], ["Sr", 0.8535, 0.3484, 0.8904], ["Sr", 0.8118, 0.2123, 0.8163], ["O", 0.0037, 0.9389, 0.6697], ["O", 0.1587, 0.9267, 0.4746], ["Sr", 0.7285, 0.7467, 0.5003], ["O", 0.6804, 0.066, 0.7173], ["O", 0.3095, 0.9496, 0.9556], ["O", 0.6277, 0.0904, 0.4147], ["O", 0.9743, 0.5823, 0.6956], ["Sr", 0.2504, 0.4259, 0.5426], ["Sr", 0.9872, 0.06, 0.4852], ["O", 0.0053, 0.0676, 0.4241], ["O", 0.2517, 0.4603, 0.7272], ["O", 0.551, 0.5505, 0.4311], ["Sr", 0.5222, 0.4828, 0.4917], ["Sr", 0.9354, 0.9744, 0.8429], ["Sr", 0.9154, 0.6956, 0.7732], ["Sr", 0.2784, 0.9689, 0.8937], ["Sr", 0.1115, 0.6136, 0.8989], ["Sr", 0.3438, 0.9211, 0.7568], ["O", 0.3268, 0.4473, 0.4886], ["O", 0.2611, 0.1773, 0.8896], ["O", 0.7851, 0.317, 0.4268], ["O", 0.4294, 0.0561, 0.528], ["Sr", 0.0652, 0.4292, 0.8294], ["O", 0.8611, 0.8315, 0.9734], ["Sr", 0.6217, 0.8454, 0.7125], ["O", 0.936, 0.2717, 0.9529], ["Sr", 0.2436, 0.1532, 0.8282], ["Sr", 0.7902, 0.6775, 0.8571], ["O", 0.8884, 0.1543, 0.8733]]}, "structure_after_r2scan": {"lattice_angstrom": [[12.219, 0.0, 0.0], [0.0, 12.219, 0.0], [0.0, 0.0, 39.858]], "sites_fractional": [["In", 0.9688, 0.0008, 0.3782], ["In", 0.2609, 0.2827, 0.3815], ["In", 0.0418, 0.5471, 0.3846], ["In", 0.265, 0.7667, 0.3784], ["In", 0.4753, 0.0175, 0.4], ["In", 0.7107, 0.2202, 0.392], ["In", 0.4847, 0.4822, 0.3881], ["In", 0.7776, 0.7681, 0.379], ["As", 0.121, 0.3891, 0.3446], ["As", 0.375, 0.1284, 0.3491], ["As", 0.1247, 0.8894, 0.3449], ["As", 0.3857, 0.6249, 0.3458], ["As", 0.6206, 0.3689, 0.3495], ["As", 0.8547, 0.1392, 0.3446], ["As", 0.6161, 0.8843, 0.3509], ["As", 0.8832, 0.6211, 0.345], ["In", 0.998, 0.2516, 0.3073], ["In", 0.2559, 0.007, 0.307], ["In", 0.0042, 0.7541, 0.3067], ["In", 0.255, 0.5049, 0.3066], ["In", 0.4995, 0.2491, 0.308], ["In", 0.7432, 0.9966, 0.3079], ["In", 0.5083, 0.7562, 0.3081], ["In", 0.7467, 0.4937, 0.3083], ["As", 0.125, 0.125, 0.2682], ["As", 0.375, 0.375, 0.2682], ["As", 0.125, 0.625, 0.2682], ["As", 0.375, 0.875, 0.2682], ["As", 0.625, 0.125, 0.2682], ["As", 0.875, 0.375, 0.2682], ["As", 0.625, 0.625, 0.2682], ["As", 0.875, 0.875, 0.2682], ["In", 0.0, 0.0, 0.2299], ["In", 0.25, 0.25, 0.2299], ["In", 0.0, 0.5, 0.2299], ["In", 0.25, 0.75, 0.2299], ["In", 0.5, 0.0, 0.2299], ["In", 0.75, 0.25, 0.2299], ["In", 0.5, 0.5, 0.2299], ["In", 0.75, 0.75, 0.2299], ["As", 0.125, 0.375, 0.1916], ["As", 0.375, 0.125, 0.1916], ["As", 0.125, 0.875, 0.1916], ["As", 0.375, 0.625, 0.1916], ["As", 0.625, 0.375, 0.1916], ["As", 0.875, 0.125, 0.1916], ["As", 0.625, 0.875, 0.1916], ["As", 0.875, 0.625, 0.1916], ["In", 0.0, 0.25, 0.1533], ["In", 0.25, 0.0, 0.1533], ["In", 0.0, 0.75, 0.1533], ["In", 0.25, 0.5, 0.1533], ["In", 0.5, 0.25, 0.1533], ["In", 0.75, 0.0, 0.1533], ["In", 0.5, 0.75, 0.1533], ["In", 0.75, 0.5, 0.1533], ["As", 0.125, 0.125, 0.115], ["As", 0.375, 0.375, 0.115], ["As", 0.125, 0.625, 0.115], ["As", 0.375, 0.875, 0.115], ["As", 0.625, 0.125, 0.115], ["As", 0.875, 0.375, 0.115], ["As", 0.625, 0.625, 0.115], ["As", 0.875, 0.875, 0.115], ["In", 0.0005, 0.9999, 0.0768], ["In", 0.2481, 0.2502, 0.0755], ["In", 0.0039, 0.4952, 0.0753], ["In", 0.2514, 0.7493, 0.0756], ["In", 0.5002, 0.9998, 0.0755], ["In", 0.7514, 0.2458, 0.0757], ["In", 0.4993, 0.4998, 0.0756], ["In", 0.7555, 0.7458, 0.0757], ["As", 0.1228, 0.3694, 0.034], ["As", 0.3657, 0.1188, 0.0368], ["As", 0.1283, 0.8801, 0.0385], ["As", 0.373, 0.6233, 0.0349], ["As", 0.6171, 0.3636, 0.0375], ["As", 0.8736, 0.1155, 0.0362], ["As", 0.6316, 0.8741, 0.0375], ["As", 0.8818, 0.619, 0.0356], ["In", 0.0134, 0.2187, 0.9965], ["In", 0.2271, 0.0132, 0.9946], ["In", 0.0033, 0.761, 0.9996], ["In", 0.2631, 0.4828, 0.9953], ["In", 0.4618, 0.2665, 0.9989], ["In", 0.7807, 0.9642, 0.9961], ["In", 0.5329, 0.7235, 0.001], ["In", 0.7349, 0.4994, 0.0018], ["O", 0.5482, 0.2855, 0.4906], ["O", 0.0318, 0.5262, 0.7812], ["Sr", 0.7237, 0.1923, 0.6082], ["Sr", 0.7478, 0.4833, 0.5582], ["O", 0.1509, 0.6675, 0.4044], ["Sr", 0.3622, 0.0869, 0.5847], ["O", 0.4352, 0.4036, 0.8834], ["Sr", 0.207, 0.5456, 0.4522], ["O", 0.5022, 0.7933, 0.9555], ["Sr", 0.6087, 0.8965, 0.6073], ["Sr", 0.5187, 0.2777, 0.5512], ["O", 0.8142, 0.02, 0.6042], ["O", 0.8585, 0.5624, 0.6037], ["Sr", 0.971, 0.4911, 0.4941], ["O", 0.3395, 0.2888, 0.5771], ["Sr", 0.5907, 0.4625, 0.9207], ["O", 0.7008, 0.0451, 0.8266], ["O", 0.2035, 0.5332, 0.95], ["O", 0.0391, 0.7806, 0.5823], ["Sr", 0.2763, 0.3996, 0.6246], ["O", 0.266, 0.566, 0.5849], ["O", 0.3685, 0.3747, 0.9725], ["O", 0.1948, 0.0534, 0.739], ["Sr", 0.7607, 0.9428, 0.4447], ["O", 0.9359, 0.0548, 0.7902], ["O", 0.2196, 0.7783, 0.7721], ["O", 0.3883, 0.5299, 0.6553], ["Sr", 0.3661, 0.275, 0.4592], ["O", 0.0079, 0.4831, 0.431], ["Sr", 0.4494, 0.475, 0.7091], ["Sr", 0.7235, 0.0379, 0.8906], ["O", 0.4531, 0.774, 0.6118], ["O", 0.5448, 0.0953, 0.6161], ["Sr", 0.5102, 0.101, 0.6778], ["O", 0.9237, 0.6339, 0.9098], ["Sr", 0.0605, 0.9075, 0.7638], ["Sr", 0.766, 0.9576, 0.7734], ["O", 0.3987, 0.071, 0.4443], ["Sr", 0.1776, 0.5825, 0.6786], ["O", 0.5516, 0.4738, 0.5533], ["O", 0.7155, 0.0348, 0.9548], ["O", 0.052, 0.4303, 0.5451], ["Sr", 0.568, 0.6774, 0.7789], ["Sr", 0.525, 0.7948, 0.8973], ["O", 0.0723, 0.4056, 0.8976], ["Sr", 0.0264, 0.7869, 0.4447], ["O", 0.7991, 0.2687, 0.6574], ["O", 0.6278, 0.6058, 0.9794], ["O", 0.0956, 0.7478, 0.9577], ["O", 0.5258, 0.6655, 0.7206], ["O", 0.5132, 0.0006, 0.8937], ["O", 0.7968, 0.8498, 0.8883], ["Sr", 0.9071, 0.4495, 0.6522], ["Sr", 0.1953, 0.952, 0.6758], ["O", 0.3687, 0.8663, 0.4078], ["Sr", 0.807, 0.9867, 0.5431], ["Sr", 0.0497, 0.4375, 0.7318], ["O", 0.1577, 0.2773, 0.7915], ["Sr", 0.5089, 0.9977, 0.8275], ["Sr", 0.2441, 0.5808, 0.7794], ["Sr", 0.9138, 0.7675, 0.6869], ["O", 0.4277, 0.1943, 0.8025], ["Sr", 0.0578, 0.8187, 0.5228], ["O", 0.8836, 0.8394, 0.7402], ["Sr", 0.3856, 0.5794, 0.8593], ["O", 0.7652, 0.0776, 0.4893], ["O", 0.3124, 0.9604, 0.8284], ["O", 0.0972, 0.4551, 0.6382], ["O", 0.7337, 0.7211, 0.427], ["Sr", 0.3625, 0.9278, 0.4878], ["O", 0.7521, 0.6324, 0.7991], ["Sr", 0.759, 0.2731, 0.4887], ["Sr", 0.7325, 0.2362, 0.9576], ["O", 0.7644, 0.5306, 0.4944], ["Sr", 0.3028, 0.2589, 0.7494], ["Sr", 0.9843, 0.4724, 0.9501], ["O", 0.557, 0.8939, 0.7745], ["O", 0.4376, 0.9302, 0.6975], ["O", 0.7666, 0.2853, 0.5543], ["Sr", 0.249, 0.7843, 0.6053], ["Sr", 0.8431, 0.7582, 0.6037], ["Sr", 0.8246, 0.0162, 0.6659], ["Sr", 0.9706, 0.8417, 0.9204], ["O", 0.2273, 0.7621, 0.664], ["O", 0.671, 0.3041, 0.783], ["O", 0.5754, 0.8674, 0.4702], ["Sr", 0.5374, 0.7481, 0.4251], ["O", 0.5307, 0.1969, 0.9581], ["Sr", 0.5676, 0.1561, 0.7619], ["Sr", 0.8146, 0.4447, 0.7839], ["Sr", 0.2924, 0.7464, 0.9522], ["O", 0.4411, 0.5423, 0.8025], ["O", 0.0015, 0.8125, 0.8166], ["Sr", 0.9703, 0.2523, 0.5481], ["Sr", 0.4202, 0.7397, 0.6718], ["O", 0.2249, 0.9832, 0.6149], ["Sr", 0.5118, 0.9966, 0.9589], ["Sr", 0.2081, 0.0305, 0.4242], ["Sr", 0.7568, 0.5201, 0.4325], ["O", 0.7342, 0.8383, 0.6578], ["Sr", 0.7559, 0.6942, 0.9385], ["O", 0.3291, 0.7509, 0.8923], ["O", 0.0863, 0.6538, 0.4869], ["Sr", 0.0364, 0.1742, 0.7573], ["O", 0.8798, 0.3831, 0.8347], ["Sr", 0.2633, 0.3613, 0.9155], ["O", 0.2007, 0.5842, 0.8424], ["O", 0.8925, 0.87, 0.4005], ["Sr", 0.484, 0.2086, 0.899], ["Sr", 0.7454, 0.2617, 0.7134], ["O", 0.997, 0.0453, 0.5443], ["Sr", 0.5651, 0.0811, 0.4827], ["Sr", 0.0303, 0.9771, 0.6023], ["Sr", 0.5203, 0.3679, 0.8195], ["O", 0.6717, 0.2808, 0.9016], ["O", 0.1162, 0.1132, 0.9719], ["O", 0.7784, 0.4508, 0.9543], ["O", 0.4794, 0.2572, 0.7168], ["O", 0.8931, 0.8588, 0.4881], ["O", 0.9613, 0.2704, 0.4878], ["Sr", 0.1925, 0.7975, 0.8333], ["O", 0.3609, 0.3902, 0.4075], ["Sr", 0.9943, 0.2764, 0.4285], ["O", 0.9048, 0.3121, 0.7417], ["Sr", 0.0647, 0.1469, 0.9106], ["O", 0.1956, 0.2293, 0.4259], ["Sr", 0.4576, 0.5848, 0.5975], ["O", 0.633, 0.6302, 0.892], ["O", 0.7286, 0.8069, 0.5583], ["Sr", 0.0584, 0.5672, 0.5882], ["O", 0.0888, 0.9567, 0.887], ["Sr", 0.8648, 0.3368, 0.8908], ["Sr", 0.8174, 0.199, 0.8188], ["O", 0.9996, 0.9344, 0.6637], ["O", 0.1596, 0.9227, 0.4738], ["Sr", 0.7303, 0.7444, 0.5011], ["O", 0.6863, 0.0649, 0.7161], ["O", 0.3134, 0.9472, 0.9566], ["O", 0.6295, 0.0874, 0.4139], ["O", 0.9786, 0.5808, 0.6958], ["Sr", 0.2517, 0.429, 0.5415], ["Sr", 0.9877, 0.0578, 0.4846], ["O", 0.0088, 0.0681, 0.4232], ["O", 0.2572, 0.4555, 0.7276], ["O", 0.5528, 0.5486, 0.4308], ["Sr", 0.527, 0.4816, 0.492], ["Sr", 0.9359, 0.9655, 0.8464], ["Sr", 0.9272, 0.6878, 0.7775], ["Sr", 0.287, 0.9704, 0.8942], ["Sr", 0.117, 0.6049, 0.8974], ["Sr", 0.349, 0.9169, 0.757], ["O", 0.3312, 0.4486, 0.4873], ["O", 0.2671, 0.1764, 0.8903], ["O", 0.7866, 0.3158, 0.4266], ["O", 0.4307, 0.0554, 0.5273], ["Sr", 0.075, 0.4183, 0.8297], ["O", 0.8683, 0.8357, 0.9759], ["Sr", 0.6158, 0.855, 0.7125], ["O", 0.942, 0.272, 0.9532], ["Sr", 0.2539, 0.15, 0.8287], ["Sr", 0.7987, 0.6708, 0.8585], ["O", 0.8957, 0.1451, 0.8766]]}, "definitions": "The barrier for holes is the channel's valence edge less the insulator's, and that for electrons is the insulator's conduction edge less the channel's. By our own rule, the glass's valence edge passes over one filled level for every 20 anions, which in oxides usually puts it 0.2 to 0.7 eV under the highest, and with nitrogen can put it further. Its conduction edge passes over up to as many empty levels that are spread over fewer than ten atoms.", "run_times": ["r²SCAN and HSE06 on the channel's crystal in our DFT code (8 atoms): 52 s on 16 vCPUs (AMD EPYC).", "melt, quench and vibrations of the glass with PET-MAD, 6 runs (100 atoms): 852 to 1,405 s each on 4 vCPUs (AMD EPYC, Intel Xeon).", "r²SCAN relaxation of the glass in our DFT code, 6 runs (100 atoms): 129 to 1,080 s each on 16 vCPUs (AMD EPYC, Intel Xeon).", "levels of the glass in our DFT code, once with HSE06 and twice with dielectric-dependent PBE0, 6 runs (100 atoms): 289 to 394 s each on 16 vCPUs (AMD EPYC, Intel Xeon).", "melt and quench of the insulator on the channel with PET-MAD, 10 runs (250 atoms): 715 to 1,162 s each on 16 vCPUs (AMD EPYC, Intel Xeon).", "r²SCAN relaxation of the stack in our DFT code, 10 runs (250 atoms): 519 to 1,511 s each on 16 vCPUs (Intel Xeon)."]}